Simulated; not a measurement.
{"formula": "HfPdPtIn", "space_group": "F-43m", "property": "optical response and colour of a metal", "method": {"name": "r²SCAN", "program": "dft", "known_error": "In our tests on 21 metals, its reflectance near 633 nm missed the measured one by 4 percentage points in the median, but by 19 to 28 in copper, TiN and AuAl₂, and in an earlier test by 38 in VN."}, "notes": ["The spectrum is that of independent particles, without local fields or spin–orbit coupling. The free electrons' damping isn't calculated, but taken as 0.1 eV. The transitions between bands are smeared by 0.1 eV, and their lifetimes, which would smooth peaks and dips, are left out.", "A reflectance is a flat surface's at normal incidence, and the colour is that of its mirror reflection in daylight. They and ε are means over polarisations. The film is free-standing and has that mean ε, and the sunlight is AM1.5G. The sphere is far smaller than the wavelength, and a value for a range is a mean over photon energy. The dip is the lowest clear local minimum from 390 to 750 nm, and its place is only rough.", "The lowest plasmon is taken as the first energy at which ε₁ rises through zero with an ε₂ under 2, or under 5 if that zero is sharp. The strongest peak of energy loss can lie far higher. Over 8 eV ε₁ often grazes zero, so the plasmon can be many eV wide, and another zero could have counted. Its energy hasn't been tested against measurement."], "structure": {"cell": {"a": 6.559}, "sites": [["Hf", "4a", 0, 0, 0], ["Pd", "4c", 0.25, 0.25, 0.25], ["Pt", "4d", 0.75, 0.75, 0.75], ["In", "4b", 0.5, 0.5, 0.5]], "relaxed_in": "r²SCAN", "starting_structure": "a calculated one from the Alexandria database"}, "values": {"unscreened_plasma_energy_of_free_electrons_eV": 4.92, "lowest_plasmon_eV": 13.01, "interband_onset_eV": null, "reflectance_percent": {"450 nm": 37, "550 nm": 31, "633 nm": 47, "650 nm": 53}, "permittivity_at_633_nm": {"ε1": -2.7, "ε2": 7.1}, "dip_in_reflectance": {"wavelength_nm": 540, "reflectance_percent": 31}, "interband_ε2": {"0.5 eV": 49, "0.75 eV": 37, "1 eV": 47, "1.25 eV": 26, "1.5 eV": 16, "2 eV": 6.8, "3 eV": 9.0, "5 eV": 12}, "plasmonic_quality_−ε1/ε2_at_633_nm": 0.38, "colour_CIELAB": {"L*": 66, "a*": 11, "b*": -3, "C*": 11}, "sunlight_absorbed_by_an_opaque_piece_percent": 43, "daylight_through_a_10_nm_film_percent": 48, "absorption_of_a_small_sphere_in_water_um2_per_um3": {"400 to 700 nm": 20, "700 to 1350 nm": 5.7}, "mean_interband_ε2_from_800_to_2500_nm": 35}, "ground_state": {"method": "r²SCAN", "program": "dft", "energy_above_hull_meV_per_atom": 52, "magnetic_order": "none"}, "notes_on_the_results": {"notes": ["The mean ε₁ first rises through zero at 2.09 eV, but with an ε₂ of 7.2 that is too damped to count as a plasmon. The lowest zero that is sharp, or has little loss, is the plasmon at 13.01 eV.", "Up to 8 eV, the mean ε₂ of the transitions between bands has local peaks of 48 at 1.0 eV, 11 at 2.6 eV, 15 at 3.6 eV and 14 at 5.2 eV. It is already over 1 at 0.3 eV, the lowest energy that is looked at, so no onset is given. A clear window, in which it stays under 1 just above the plasmon, is looked for only where the plasmon lies under 5 eV.", "Between 0.5 and 5 eV, a small sphere of it in water absorbs with its most prominent peak at 1.96 eV, where its cross-section for each volume is 29 μm² per μm³ and ε is −2.7 + 7.1i. The sphere's plasmon needs ε₁ near −3.5 and a small ε₂."]}, "run_times": {"this_property": ["r²SCAN single point with independent-particle optics (4 atoms, 1,024 k-points, 76 bands, k·p interpolation between the k-points): 22 s on 4 vCPUs (AMD EPYC)."]}}